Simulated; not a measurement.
{"formula": "La(NO3)3", "space_group": "P2_1/c", "property": "refractive index and optical absorption", "method": {"name": "r²SCAN+rVV10 by independent particles, moved to HSE06's gap, without excitons, local fields, phonons or spin–orbit coupling", "program": "dft", "known_error": "In our tests on 54 crystals with direct gaps over 1.2 eV, it missed the refractive index measured below the gap by 3% on average, while Abbe numbers were about a quarter too high, and absorption near the edge was often only half the measured."}, "notes": ["Local fields would lower the index and the absorption most for light polarised perpendicular to its layers. In our tests on four layered semiconductors, that index less the one within the layers was 0.2 to 0.6 too high, so a large birefringence may be half the real one, and a small one many times too small or of the wrong sign. r²SCAN+rVV10 misplaces the f levels of La, so the transitions from or to them are unreliable.", "The nitrate ion also absorbs light near 4.1 eV, by an excitation within the ion, which a band gap leaves out (in water at 303 nm: Holliman et al., 2017, Sci. Rep. 7, 11105).", "The remaining notes are on the crystal's structure and ground state.", "The gap in r²SCAN+rVV10 is typically 20 to 30% too narrow, by our tests."], "structure": {"cell": {"a": 10.994, "b": 6.404, "c": 10.081, "beta": 93.79}, "sites": [["La", "4e", 0.2396, 0.1698, 0.2095], ["N", "4e", -0.0017, 0.12, 0.6617], ["N", "4e", 0.2943, 0.7178, 0.1904], ["N", "4e", 0.3869, 0.2105, 0.9672], ["O", "4e", 0.0406, 0.2319, 0.5739], ["O", "4e", 0.0641, 0.083, 0.7666], ["O", "4e", 0.1063, 0.5479, 0.8539], ["O", "4e", 0.2247, 0.6949, 0.6034], ["O", "4e", 0.2689, 0.2134, 0.9555], ["O", "4e", 0.3173, 0.5281, 0.1822], ["O", "4e", 0.3412, 0.6763, 0.7845], ["O", "4e", 0.4363, 0.1545, 0.0751], ["O", "4e", 0.4427, 0.2345, 0.3713]], "relaxed_in": "r²SCAN+rVV10", "starting_structure": "a guess, made by putting other elements into another crystal's structure, and relaxing or resizing it with learned potentials"}, "values": {"refractive_index_at_long_wavelengths": 1.67, "electronic_permittivity": 2.79, "refractive_index_at_589_nm": 1.7, "refractive_index_at_589_nm_by_polarisation": {"along b": 1.65, "at 36° from a": 1.66, "at 40° from c": 1.77}, "birefringence_at_long_wavelengths": 0.115, "birefringence_at_589_nm": 0.122, "abbe_number": 38, "onset_of_direct_absorption_at_1_per_μm_eV": 5.53, "onset_above_band_gap_eV": 0.22, "onset_of_direct_absorption_at_10_per_μm_eV": 6.47, "direct_absorption_at_589_nm_per_μm": 0, "efficiency_of_an_ideal_solar_cell_0.5_μm_thick_by_direct_absorption_percent": 0.0}, "measured": ["Measured on La(NO3)3 (phase not stated): refractive index 1.598 (at 589 nm)."], "ground_state": {"method": "r²SCAN+rVV10", "program": "dft", "energy_above_hull_meV_per_atom": 0, "magnetic_order": "none"}, "notes_on_the_results": {"notes": ["Every transition is moved up by 1.48 eV, which makes the least direct gap 5.33 eV, as in HSE06. That is also its band gap, to within 0.02 eV.", "The transition across r²SCAN+rVV10's least direct gap, at Γ, is weak: its Kane energy 2|p|²/m is 0.01 eV, as a mean over polarisations. That is summed over the 3 transitions within about 0.03 eV of the lowest. The first transition at that point whose mean Kane energy is 1 eV or more lies 1.39 eV higher.", "The polarisations' onsets lie close together: their spread, from where one reaches 1 per μm to where all do, is 0.03 eV.", "Up to 12 eV, the mean ε₂, smoothed by 0.1 eV, has peaks of 0.36 at 5.8 eV, 8.0 at 7.1 eV, 1.8 at 9.3 eV and 1.9 at 11.6 eV.", "The onsets share the error of HSE06's gap. In our tests on crystals other than halides to which it gave 4 to 6 eV, HSE06 missed 14 measured band gaps by 0.4 eV on average, nearly always too narrow, and 28 edges of absorption by as much, either way."]}, "run_times": {"this_property": ["HSE06 single point with band energies (52 atoms, 12 k-points, bands at 6 k-points): 39 s on 32 vCPUs (AMD EPYC).", "r²SCAN+rVV10 single point with independent-particle optics (52 atoms, 24 k-points, 12-point k-mesh for the optics, 360 bands, k·p interpolation between the k-points): 59 s on 16 vCPUs (AMD EPYC).", "r²SCAN+rVV10 single point with independent-particle optics (52 atoms, 24 k-points, 1 k-point for the optics, 136 empty bands): 38 s on 16 vCPUs (AMD EPYC).", "Together these used 47 vCPU-minutes."]}}